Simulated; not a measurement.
{"formula": "LiBaTmTe3", "space_group": "Cmcm", "property": "effective masses", "method": {"name": "r²SCAN+rVV10 without spin–orbit coupling or phonons, as the bare bands' conductivity masses, averaged over each edge's carriers at 300 K", "program": "Our DFT code and BoltzTraP2 26.3.1", "known_error": "We have no test with 4f electrons in the core, and in our tests against HSE06 with spin–orbit coupling, r²SCAN's mean masses were 8% off for the electrons of 12 semiconductors and 13% off for the holes of nine, which were mostly too light."}, "notes": ["A carrier's mass is the harmonic mean over directions.", "The distance to the next band is the least at one k-point, among the states within 0.1 eV of the edge.", "Spin–orbit coupling on its heavy atoms can change the masses markedly.", "Real 4f levels, which are left out, can lie within the gap, and then take the place of a band edge.", "Coordinates of k are in the reciprocal axes of the conventional cell.", "The remaining notes are on the crystal's structure and ground state.", "Tm is calculated as trivalent, with its 4f electrons held in the core, so their moment and levels are left out. Its PAW file is pslibrary's, regenerated with an added f projector that was set by agreement with VASP.", "Tm's empty 4f level may really lie below the conduction band, and narrow the gap.", "The gap in r²SCAN+rVV10 is typically 20 to 30% too narrow, by our tests.", "With spin–orbit coupling a gap in r²SCAN+rVV10 is usually too narrow, so it needn't be nearer the real one than the gap without.", "The ground state's values with spin–orbit coupling are our DFT code's without it, plus the changes that VASP finds in r²SCAN, since our DFT code can't add it with our PAW files that hold 4f electrons in the core."], "caution": "The crystal's structure or ground state is in some doubt; see the notes after the results.", "values": {"electron_mass_mₑ": 0.42, "electron_masses_by_direction_mₑ": {"along a": 0.26, "along b": 0.54, "along c": 0.74}, "electron_density_of_states_mass_mₑ": 0.46, "effective_density_of_conduction_states_at_300_K_per_cm3": 7.9e+18, "conduction_bottom_at": "zone-boundary point k = (0, 1, 0)", "distance_to_the_next_conduction_band_eV": 0.51, "hole_mass_mₑ": 0.51, "hole_masses_by_direction_mₑ": {"along c": 0.27, "along a": 0.8, "along b": 1.1}, "hole_density_of_states_mass_mₑ": 0.62, "effective_density_of_valence_states_at_300_K_per_cm3": 1.2e+19, "valence_top_at": "Γ", "distance_to_the_next_valence_band_eV": 0.0}, "structure": {"cell": {"a": 4.489, "b": 14.808, "c": 11.3}, "sites": [["Li", "4c", 0, 0.4708, 0.25], ["Ba", "4c", 0, 0.7502, 0.25], ["Tm", "4a", 0, 0, 0], ["Te", "4c", 0, 0.0721, 0.25], ["Te", "8f", 0, 0.3644, 0.0541]], "relaxed_in": "r²SCAN+rVV10", "starting_structure": "a calculated one from the Alexandria database"}, "ground_state": {"method": "r²SCAN+rVV10", "program": "our DFT code", "energy_above_hull_meV_per_atom": 0, "magnetic_order_without_4f_moments": "none"}, "notes_on_the_results": {"notes": ["The remaining notes are on the crystal's structure and ground state.", "The ground state's band edges weren't searched for again with spin–orbit coupling, so its gap with that may be too wide."]}, "run_times": {"this_property": ["Our DFT code, r²SCAN+rVV10 single point with band energies, 6 runs (12 atoms, 24 k-points): from 5 s (bands at 34 k-points) to 39 s (bands at 320 k-points) on 16 vCPUs, summing to 83 s.", "BoltzTraP2, band interpolation and Boltzmann transport (12 atoms, 6 bands, 605 irreducible k-points): 10 s on 4 vCPUs (Intel Xeon).", "Together these used 23 vCPU-minutes."]}}